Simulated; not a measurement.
{"formula": "CoGeTeO6", "space_group": "P-31c", "property": "lattice thermal conductivity", "of": {"temperature_K": 300}, "method": {"name": "the phonons' Boltzmann equation with three-phonon, four-phonon and isotope scattering but none by spins, and wave-like tunnelling between branches, on forces from r²SCAN+U", "program": "The DFT code, phono3py 4.13 and FourPhonon 1.3, with our own scripts for the force constants", "known_error": "In our test of r²SCAN near 300 K on 44 crystals that are bonded in three dimensions, it lay typically 13% above single crystals' measured values and 50% above polycrystals', and one in ten was off by a factor of 2. None of those was a metal or a magnet, or held hydrogen."}, "notes": ["The conductivity is a mean over directions, for the perfect lattice as it is at 0 K, whether or not that survives to this temperature.", "The force constants were fitted to the forces in 78 randomly displaced supercells, with Born charges found by perturbation theory with PBEsol+U, on the crystal as relaxed in that, with a U of 3.32 eV on Co.", "The forces are those of the antiferromagnetic state that was calculated, at 0 K. Heat that the spins carry is left out, and so is their scattering of phonons. That scattering would lower the lattice's part, above all where the spins are disordered. In our test at 300 K, MnF₂, MnO and MnTe, and NiO and Fe₂O₃ with a U, came out at 0.7 to 1.4 times their measured conductivities, but Cr₂O₃ at 3.4 times.", "The strongest bonds set the cubic forces' share, which says little of a loosely held atom.", "The carriers' medians are weighted by the heat that each mode carries, and that of the free path needn't be the product of the other two. These medians follow whichever modes still carry the heat, so more scattering can raise them.", "Branches are counted from the lowest at each wavevector.", "The phonons' mesh has 405 wavevectors, and a listed mode's share of the heat is that of all its equivalent wavevectors together. The modes nearest Γ also stand for the longer waves that the mesh misses, so their shares, and those of the lowest frequencies, depend on the mesh.", "Tunnelling between branches is in the conductivity, and is left out of the shares of the heat and of the medians.", "The crystal is taken as perfectly ordered, and any mixing of its elements on one kind of site, as in a solid solution, would usually lower the conductivity, and greatly if their masses differ widely.", "The heat capacity and the diffusivity too are the vibrations' alone.", "Wavevectors q are in the reciprocal axes of the conventional cell.", "The values leave out spin–orbit coupling.", "The remaining notes are on the crystal's structure and ground state.", "In our tests on oxides, the gap in r²SCAN with a U missed measured ones by 0.5 eV on average, and was about as often too wide as too narrow.", "r²SCAN+U can choose the wrong magnetic order, or give one to a crystal that really has none."], "structure": {"cell": {"a": 4.988, "c": 9.003}, "sites": [["Co", "2b", 0, 0, 0], ["Ge", "2c", "1/3", "2/3", 0.25], ["Te", "2d", "2/3", "1/3", 0.25], ["O", "12i", 0.0049, 0.3599, 0.1346]], "relaxed_in": "r²SCAN+U (U = 2.3 eV on Co)", "starting_structure": "a calculated one from the Alexandria database"}, "values": {"conductivity_W_per_m_K": 13, "conductivity_by_axis_W_per_m_K": {"a": 15, "b": 15, "c": 9.3}, "isotopically_pure_conductivity_W_per_m_K": 13, "conductivity_in_100_nm_grains_W_per_m_K": 7.8, "conductivity_by_axis_within_one_100_nm_grain_W_per_m_K": {"a": 8.9, "b": 8.9, "c": 5.5}, "frequency_below_which_heat_is_carried_in_100_nm_grains_cm-1": {"50%": 105, "90%": 279}, "percent_of_heat_by_the_lowest_three_branches_in_100_nm_grains": 50, "lattice_thermal_diffusivity_mm2_per_s": 4.7, "isochoric_heat_capacity_MJ_per_m3_K": 2.74, "heat_carriers": {"median_free_path_nm": 52, "median_speed_km_per_s": 3.4, "median_lifetime_ps": 14, "percent_of_heat_capacity_that_carries_half_the_heat": 1.2}, "frequency_below_which_heat_is_carried_cm-1": {"50%": 79, "90%": 213}, "percent_of_heat_by_frequency_cm-1": {"0 to 50": 17, "50 to 100": 45, "100 to 150": 22, "150 to 200": 4, "200 to 250": 3, "250 to 300": 4, "300 to 350": 2, "over 350": 3}, "percent_of_heat_by_branch": {"1": 15, "2": 27, "3": 22, "4": 8, "5": 10, "6": 2, "7 to 54": 16}, "modes_that_carry_the_most_heat": [{"branch": 3, "at": "q = (1/9, 0, 0)", "equivalent_wavevectors": 6, "frequency_cm-1": 64, "speed_km_per_s": 7.3, "lifetime_ps": 37, "percent_of_heat": 9.1}, {"branch": 3, "at": "q = (1/9, 0, 1/5)", "equivalent_wavevectors": 12, "frequency_cm-1": 72, "speed_km_per_s": 6.5, "lifetime_ps": 18, "percent_of_heat": 5.9}, {"branch": 2, "at": "q = (1/9, 0, 1/5)", "equivalent_wavevectors": 12, "frequency_cm-1": 41, "speed_km_per_s": 3.6, "lifetime_ps": 52, "percent_of_heat": 5.2}, {"branch": 2, "at": "q = (1/9, 0, 0)", "equivalent_wavevectors": 6, "frequency_cm-1": 33, "speed_km_per_s": 3.8, "lifetime_ps": 66, "percent_of_heat": 4.5}, {"branch": 3, "at": "q = (0, 0, 1/5)", "equivalent_wavevectors": 2, "frequency_cm-1": 41, "speed_km_per_s": 5.4, "lifetime_ps": 84, "percent_of_heat": 3.5}, {"branch": 2, "at": "q = (1/9, 0, 2/5)", "equivalent_wavevectors": 12, "frequency_cm-1": 61, "speed_km_per_s": 3.4, "lifetime_ps": 45, "percent_of_heat": 3.3}, {"branch": 1, "at": "q = (1/9, 0, 1/5)", "equivalent_wavevectors": 12, "frequency_cm-1": 40, "speed_km_per_s": 3.6, "lifetime_ps": 22, "percent_of_heat": 2.2}, {"branch": 5, "at": "q = (2/9, 0, 1/5)", "equivalent_wavevectors": 12, "frequency_cm-1": 126, "speed_km_per_s": 6.2, "lifetime_ps": 8.4, "percent_of_heat": 1.9}], "heat_capacity_weighted_anharmonic_linewidth_percent_of_frequency": 1.1, "cubic_forces_at_classical_thermal_displacements_percent_of_harmonic": 11, "four_phonon_percent_of_heat_carrying_phonons_scattering": 4, "tunnelling_percent_of_conductivity": 2}, "ground_state": {"method": "r²SCAN+U", "program": "dft", "energy_above_hull_meV_per_atom": 16, "magnetic_order": "antiferromagnetic"}, "notes_on_the_results": {"notes": ["The conductivity would be 5% higher without four-phonon scattering, and 1% higher in the relaxation-time approximation.", "Our own correction for the longest sound waves, which phono3py's mesh samples poorly, gives 14% of the conductivity.", "The grains' walls are taken to scatter every phonon. The conductivity in grains includes 0.30 W/(m K) of tunnelling, which was calculated again with the walls' scattering added to the modes' widths. The values by axis within one grain include tunnelling.", "By the fitted force constants, the lowest optical mode at Γ is 83 cm⁻¹, moving the atoms mostly perpendicular to c, with 45% of its kinetic energy on Te, 29% on O and 26% on Ge; and the lowest mode of the waves that double the cell, at A, is 54 cm⁻¹, moving the atoms mostly perpendicular to c, with 38% of its kinetic energy on Te, 27% on O, 22% on Ge and 12% on Co. A mode can be low because its atoms are heavy, so these shares needn't show which atom is held most loosely.", "A separate calculation of its harmonic spectrum, by frozen waves, found no imaginary mode at its own wavevectors."]}, "run_times": {"this_property": ["Drawing of randomly displaced supercells: 2 s on 4 vCPUs (AMD EPYC).", "r²SCAN+U single point, 82 runs (spin-polarised): from 15 s (54 atoms, 6 k-points) to 74 s (72 atoms, 2×2×2 k-mesh) on 16 vCPUs (AMD EPYC), summing to 46 min.", "PBEsol+U single point, 4 runs (18 atoms, spin-polarised): from 7 s (48 k-points, light settings) to 11 s (75 k-points) on 4 vCPUs (AMD EPYC), summing to 35 s.", "PBEsol+U single point (18 atoms, 320 k-points, spin-polarised): 14 s on 16 vCPUs (AMD EPYC).", "PBEsol+U search for the lowest filling of the orbitals, 2 runs (18 atoms, 18 k-points, spin-polarised, light settings): 5 to 18 s each on 4 vCPUs (AMD EPYC).", "PBEsol+U relaxation (18 atoms, 75 k-points, spin-polarised, 6 steps): 11 s on 16 vCPUs (AMD EPYC).", "PBEsol+U single point with band energies, 2 runs (18 atoms, 320 k-points, spin-polarised): 13 s (bands at 10 k-points) and 17 s (bands at 70 k-points) on 16 vCPUs (AMD EPYC).", "PBEsol+U DFPT permittivity and Born charges with their ground state (18 atoms, 75 k-points, further k-points of its own for the field's response, spin-polarised): 38 s on 16 vCPUs (AMD EPYC).", "phono3py and FourPhonon, phonon Boltzmann transport with three-phonon scattering and randomly sampled four-phonon processes, after a fit of force constants to given forces (18 atoms, 405 three-phonon q-points): 3.9 min on 16 vCPUs (AMD EPYC).", "Together these used 14 vCPU-hours."]}}